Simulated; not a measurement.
{"formula": "ScTiGe4", "space_group": "Amm2", "property": "plasma frequency and Fermi velocity", "method": {"name": "r²SCAN", "program": "The DFT code and BoltzTraP2 26.3.1", "known_error": "In our tests on 28 metals, its plasma frequencies missed the measured ones by 13% in the median and were mostly too high, most of all in the magnets Fe and FeSn, at 1.7 and 2.6 times the measured."}, "notes": ["BoltzTraP2 interpolated the bands from 860 irreducible k-points. The sums over the Fermi surface are at 300 K, without spin–orbit coupling. The plasma frequency is Drude's, unscreened. All electrons are taken to have one mean free path λ, which isn't calculated. Correlations that make electrons heavier are left out."], "structure": {"cell": {"a": 3.724, "b": 3.745, "c": 14.79}, "sites": [["Sc", "2a", 0, 0, 0], ["Ti", "2b", 0.5, 0, 0.2095], ["Ge", "2a", 0, 0, 0.35], ["Ge", "2a", 0, 0, 0.6684], ["Ge", "2b", 0.5, 0, 0.5528], ["Ge", "2b", 0.5, 0, 0.8495]], "relaxed_in": "r²SCAN", "starting_structure": "a calculated one, made by putting other elements into a structure from the Materials Project or the Crystallography Open Database and relaxing it with the learned potential PET-OMat"}, "values": {"plasma_frequency_eV": 3.85, "rms_fermi_velocity_1e5_m_per_s": 5.63, "resistivity_times_mean_free_path_1e-16_ohm_m2": 20.6, "lowest_plasma_frequency_eV": 2.49, "highest_plasma_frequency_eV": 4.83, "resistivity_times_mean_free_path_along_best_axis_1e-16_ohm_m2": 14.3, "resistivity_times_mean_free_path_along_worst_axis_1e-16_ohm_m2": 39.2}, "ground_state": {"method": "r²SCAN", "program": "dft", "energy_above_hull_meV_per_atom": 36, "magnetic_order": "none"}, "notes_on_the_results": {"notes": ["The plasma frequency is 4.83 eV along b, 3.86 along a and 2.49 along c, with a root mean square of 3.85. On their own k-mesh, these sums have 0.31 states per eV and atom at the Fermi level.", "The resistivity times λ is 14.3 × 10⁻¹⁶ Ω m² along b, 20.0 along a and 39.2 along c, with a harmonic mean of 20.6."]}, "run_times": {"this_property": ["r²SCAN single point with band energies (6 atoms, 448 k-points, bands at 152 k-points): 23 s on 4 vCPUs (AMD EPYC).", "r²SCAN single point with band energies, 4 runs (6 atoms, 448 k-points): from 10 s (bands at 335 k-points) to 16 s (bands at 860 k-points) on 16 vCPUs (AMD EPYC), summing to 53 s.", "BoltzTraP2, band interpolation and Boltzmann transport, 3 runs (6 atoms, 4 bands): from 6 s (152 irreducible k-points) to 9 s (860 irreducible k-points) on 4 vCPUs (AMD EPYC), summing to 22 s.", "Together these used 17 vCPU-minutes."]}}